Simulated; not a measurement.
{"formula": "CaYSe2F", "space_group": "P4/nmm", "property": "band gap under pressure", "method": {"name": "r²SCAN, from cells of slightly less and more volume with the shape and atoms relaxed, at 0 K", "program": "dft", "known_error": "In our tests of r²SCAN on nine mostly stiff crystals without moments, the gap's dE/d ln V was on average 1.0 eV from the measured one and its dE/dP 7 meV per GPa, though a soft crystal's error per GPa can be many times that."}, "caution": "The crystal's structure or ground state is in some doubt; see the notes after the results.", "structure": {"origin_choice": 2, "cell": {"a": 4.003, "c": 14.216}, "sites": [["Ca", "2c", 0.25, 0.25, 0.0887], ["Y", "2c", 0.25, 0.25, 0.6292], ["Se", "2c", 0.25, 0.25, 0.4093], ["Se", "2c", 0.25, 0.25, 0.8124], ["F", "2a", 0.75, 0.25, 0]], "relaxed_in": "r²SCAN", "starting_structure": "a calculated one from the Alexandria database"}, "values": {"gap_slope_with_pressure_meV_per_GPa": -42.9, "gap_slope_with_log_volume_eV": 2.68, "least_direct_gap_slope_with_log_volume_eV": 2.96, "hydrostatic_bulk_modulus_GPa": 62.4}, "ground_state": {"method": "r²SCAN", "program": "dft", "energy_above_hull_meV_per_atom": 108, "band_gap_eV": 0.14, "magnetic_order": "none"}, "notes_on_the_results": {"notes": ["With 1% less and more volume (steps of 0.01 in ln V), and the shape and atoms relaxed, the pressure changes by +0.64 and −0.61 GPa, which is a bulk modulus of 62.4 GPa. Each 1% of volume changes a by 0.30% and c by 0.41%.", "The r²SCAN gap changes by −26 meV when squeezed and by +28 meV when stretched, so dE/d ln V is 2.68 eV and dE/dP is −42.9 meV per GPa.", "The least direct gap changes by −29 meV when squeezed and by +30 meV when stretched, so its dE/d ln V is 2.96 eV and its dE/dP is −47.4 meV per GPa.", "The remaining notes are on the crystal's structure and ground state.", "In r²SCAN, a gap as narrow as this crystal's is often half the real one, or less."]}, "run_times": {"this_property": ["r²SCAN relaxation in a fixed cell, 5 runs (10 atoms, 243 k-points): from 6 s (3 steps) to 14 s (5 steps) on 16 vCPUs, summing to 41 s.", "r²SCAN single point with band energies, 3 runs (10 atoms, 128 k-points, bands at 80 k-points): 31 to 32 s each on 4 vCPUs (Intel Xeon), summing to 94 s.", "Together these used 17 vCPU-minutes."]}}